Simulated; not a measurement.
{"formula": "Y2Ni3RhGa4", "space_group": "P-4m2", "property": "surface energy and work function", "of": {"face": "(1 0 0)", "terminations": ["YNi2Ga2, with YNiRhGa2 at 2.03 Å beneath it as cut", "YNiRhGa2, with YNi2Ga2 at 2.03 Å beneath it as cut"]}, "method": {"name": "r²SCAN on a slab", "program": "dft", "known_error": "In our r²SCAN tests, work functions were 0.2 eV too low on average and up to 0.7 (37 faces of 16 crystals), and five elements' mean surface energies within 21% of measurement; compounds' are untested."}, "notes": ["The slab has no spin, so any moment that Ni would take up at the face is left out.", "The surface stress is rough: in our test on one face of a metal, it went from 0.8 to 1.9 N/m with the mesh and the thickness.", "The cut breaks 14.9 Y–Ga (3.10 to 3.18 Å), 12.5 Y–Ni (3.10 to 3.22 Å), 7.5 Ni–Ga (2.40 to 2.43 Å), 5.0 Ga–Ga (2.88 Å), 5.0 Ni–Rh (2.88 Å), 2.5 Rh–Ga (2.43 Å) and 2.5 Y–Rh (3.22 Å) bonds per nm², for the two new faces together.", "The slab's two sides differ, so its energy and stress are their means, and any pair of numbers is in the order of the terminations.", "The slab is bare and stoichiometric. A learned potential (PET-OMat) chose its cut and starting positions, from which r²SCAN relaxed it, with its middle held. A reconstruction may have been missed, and no other thickness was tried."], "structure": {"cell": {"a": 4.068, "c": 9.869}, "sites": [["Y", "2g", 0, 0.5, 0.2527], ["Ni", "1a", 0, 0, 0], ["Ni", "2g", 0, 0.5, 0.6292], ["Rh", "1b", 0.5, 0.5, 0], ["Ga", "1c", 0.5, 0.5, 0.5], ["Ga", "1d", 0, 0, 0.5], ["Ga", "2g", 0, 0.5, 0.8654]], "relaxed_in": "r²SCAN", "starting_structure": "a calculated one from the Alexandria database", "slab": {"atoms": 30, "thickness_A": 12.2, "surface_cell": {"a": 4.07, "b": 9.87, "gamma": 90.0}}}, "values": {"mean_surface_energy_J_per_m2": 1.59, "work_function_eV": [4.07, 4.17], "mean_tensile_surface_stress_averaged_over_directions_N_per_m": 1.0, "outer_atoms_move_out_from_slab_middle_A": [{"Y": -0.29, "Ni": {"least": -0.38, "greatest": 0.03}, "Ga": 0.11}, {"Y": -0.22, "Ni": -0.01, "Rh": -0.16, "Ga": 0.1}]}, "ground_state": {"method": "r²SCAN", "program": "dft", "energy_above_hull_meV_per_atom": 14, "magnetic_order": "none"}, "run_times": {"this_property": ["The learned potential PET-OMat, first guess at the structure, which DFT may not use (10 atoms): 8 s on 4 vCPUs (AMD EPYC).", "The learned potential PET-OMat, screening and relaxations of candidate slabs, 3 runs (at most 112 atoms): from 25 s (1 face) to 3.7 min (13 faces) on 16 vCPUs (Intel Xeon), summing to 4.6 min.", "r²SCAN relaxation in a fixed cell, 4 runs (cell with vacuum): from 21 s (20 atoms, 81 k-points, 4 steps) to 7.5 min (50 atoms, 28 k-points, 6 steps) on 16 vCPUs, summing to 9.3 min.", "r²SCAN single point, 7 runs: from 40 s (10 atoms, 1,350 k-points) to 2.7 min (20 atoms, 196 k-points, cell with vacuum) on 16 vCPUs, summing to 9.6 min.", "Together these used 6.3 vCPU-hours.", "These runs were for 4 cuts of its faces together."]}}